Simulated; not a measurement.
{"material": "LaInO₃/SrZrO₃ on LaInO₃(001)", "family": "junctions of perovskite oxides", "design": {"substrate": "LaInO3", "face": "001", "first": "LaInO3", "second": "SrZrO3"}, "junction": "LaInO₃/SrZrO₃ on LaInO₃(001)", "structure": "perovskite", "substrate": "LaInO₃", "face": "(001)", "method": {"program": "dft", "version": "0.2.0 for most permittivities and relaxations of superlattices", "settings": "PAW at 520 eV. Each layer is relaxed in r²SCAN as a strained bulk crystal. Its band edges are those of a dielectric-dependent hybrid, which is PBE0 with its share of exact exchange set once to the inverse of the layer's electronic permittivity in r²SCAN. r²SCAN adds the shifts from a finer k-mesh and from spin–orbit coupling. The potentials at the atoms of an r²SCAN superlattice line up the two layers, whose middles are held while the interfaces relax, and the barriers are the mean of its two interfaces'."}, "check_against_measurements": {"summary": "The barrier for holes was compared with five measured junctions (Schafranek et al., 2011; Treske et al., 2015; Baniecki et al., 2017; Kim et al., 2019; Hoffmann et al., 2026), which are too few for a verdict. Two of the five are photoemission values that their authors think 0.3 and 0.4 eV too small, and two more junctions were left out since laboratories disagree. Its mean error was 0.58 eV in a value, more than the measured values' mean size of 0.34 eV, and 0.43 eV in a change between two junctions, which beats predicting no change (0.73 eV) only through one of the five. Two barriers calculated as 1.1 eV were measured as 0.16 and 0.30 eV, and one calculated as −0.54 eV as 0.15 eV. HSE06, which hadn't been chosen beforehand, did better on the same five, with 0.37 eV in a value and 0.16 eV in a change. The barrier for electrons did worse than predicting no change, with a mean error of 1.2 eV on six junctions, whose values were derived from valence offsets and gaps, or from tunnelling fits that their authors call underestimates (Kim et al., 2017 and 2019; Cho et al., 2021). Alloys and the gaps are unchecked.", "properties": {"barrier for holes": {"bar": "missed, with too few cases, an error in a change of 0.43 eV, against a bar of 0.35 and 0.73 for predicting no change, and an error in a value of 0.58 eV, against a bar of 0.17", "least_change_taken_as_resolved": "0.75 eV"}}, "failed": {"barrier for electrons": "an error in a change of 0.83 eV, against a bar of 0.13 and 0.27 for predicting no change"}}, "warnings": "An alloy is one small ordered cell, the interfaces are undoped, and the atoms don't vibrate. Whether a layer could be grown, or would relax its strain, separate or take another structure, is untested. Each bulk layer keeps a centre of inversion, so a ferroelectric is calculated unpolarised. The superlattice's free planes can polarise. In five junctions with a titanate, barring their moves in the plane changed the r²SCAN line-up by up to 0.05 eV. Relaxed in the DFT code's r²SCAN, eleven alloys' lattice constants lay from 0.1% below to 0.8% above the interpolated ones, so an alloy's strains can be out by that much. Two B cations in equal amounts are in rock-salt order, whose gap may be far from a random alloy's. The layers share an AO plane at one interface and a BO₂ plane at the other, and the barriers are the mean of the two. Those planes leave no charge even where the cations' valences differ, so any electron gas is left out.", "definitions": "The barrier for electrons is the second layer's conduction edge less the first's, and that for holes is the first's valence edge less the second's. Of the four methods, the last is the result, and the only one that the check against measurements speaks of. The substrate only sets the lattice in the plane. Strain is positive under tension, against a lattice that in an alloy is interpolated linearly between calculated ones.", "barriers_from_the_first_layer_into_the_second_eV": {"r²SCAN": {"electrons": 0.313, "holes": 0.48}, "HSE06": {"electrons": 0.435, "holes": 0.561}, "dielectric-dependent hybrid": {"electrons": 0.504, "holes": 0.641}, "that hybrid with spin–orbit coupling": {"electrons": 0.493, "holes": 0.645}}, "calculated_alignment": "straddling (type I)", "layers": [{"material": "LaInO₃", "is_an_ordered_model_of_an_alloy": false, "strains_along_the_cell_vectors_in_the_plane_percent": [0.0, 0.0], "principal_strains_in_the_plane_percent": [-0.0, -0.0], "strain_along_the_growth_percent": -0.03, "mean_bonds_A": {"In–O": 2.169}, "mean_B_O_B_angles_degrees": {"in the plane": 145.2, "across the plane": 142.3}, "electronic_permittivity_r2scan": 4.48, "share_of_exact_exchange": 0.223, "orbitals_of_the_edges_r2scan": {"valence": {"O 2p": 0.937, "In 4d": 0.052, "La 4f": 0.008}, "conduction": {"O 2s": 0.246, "O 2p": 0.161, "In 5s": 0.34, "La 5s": 0.021, "La 6s": 0.221, "La 4f": 0.008}}, "gap_eV": {"r²SCAN": 3.483, "HSE06": 4.299, "dielectric-dependent hybrid": 4.78, "that hybrid with spin–orbit coupling": 4.78}, "structure_before_relaxing_A": {"symbols": ["O", "O", "O", "O", "O", "O", "O", "O", "O", "O", "O", "O", "In", "In", "In", "In", "La", "La", "La", "La"], "cell": [[5.839, 0.0, 0.0], [0.0, 5.839, 0.0], [0.0, 0.0, 8.257]], "positions": [[1.313775, 1.605725, -0.20644], [4.233275, 1.313775, 0.20644], [1.605725, 4.525225, -0.20644], [4.525225, 4.233275, 0.20644], [0.291929, 0.0, 2.06425], [2.627571, 2.9195, 2.06425], [1.313775, 1.605725, 4.33494], [4.233275, 1.313775, 3.92206], [1.605725, 4.525225, 4.33494], [4.525225, 4.233275, 3.92206], [-0.291929, 0.0, 6.19275], [3.211429, 2.9195, 6.19275], [0.0, 0.0, 0.0], [2.9195, 2.9195, 0.0], [0.0, 0.0, 4.1285], [2.9195, 2.9195, 4.1285], [2.9195, 0.0, 2.06425], [0.0, 2.9195, 2.06425], [2.9195, 0.0, 6.19275], [0.0, 2.9195, 6.19275]]}, "structure_after_relaxing_A": {"symbols": ["O", "O", "O", "O", "O", "O", "O", "O", "O", "O", "O", "O", "In", "In", "In", "In", "La", "La", "La", "La"], "cell": [[5.839, 0.0, 0.0], [0.0, 5.839, 0.0], [0.0, 0.0, 8.254455]], "positions": [[1.163292, 1.755191, 7.760958], [4.082792, 1.164309, 0.493497], [1.756208, 4.674691, 7.760958], [4.675708, 4.083809, 0.493497], [0.657483, 0.253598, 2.063614], [2.262017, 3.173098, 2.063614], [1.163292, 1.755191, 4.620725], [4.082792, 1.164309, 3.63373], [1.756208, 4.674691, 4.620725], [4.675708, 4.083809, 3.63373], [5.181517, -0.253598, 6.190842], [3.576983, 2.665902, 6.190842], [0.0, 0.0, 0.0], [2.9195, 2.9195, 0.0], [0.0, 0.0, 4.127228], [2.9195, 2.9195, 4.127228], [2.993059, -0.274889, 2.063614], [-0.073559, 2.644611, 2.063614], [2.845941, 0.274889, 6.190842], [0.073559, 3.194389, 6.190842]]}}, {"material": "SrZrO₃", "is_an_ordered_model_of_an_alloy": false, "strains_along_the_cell_vectors_in_the_plane_percent": [0.46, 0.46], "principal_strains_in_the_plane_percent": [0.46, 0.46], "strain_along_the_growth_percent": -0.41, "mean_bonds_A": {"Zr–O": 2.104}, "mean_B_O_B_angles_degrees": {"in the plane": 156.8, "across the plane": 154.9}, "electronic_permittivity_r2scan": 4.25, "share_of_exact_exchange": 0.236, "orbitals_of_the_edges_r2scan": {"valence": {"O 2p": 0.988}, "conduction": {"O 2p": 0.023, "Zr 4d": 0.977}}, "gap_eV": {"r²SCAN": 4.276, "HSE06": 5.295, "dielectric-dependent hybrid": 5.925, "that hybrid with spin–orbit coupling": 5.917}, "structure_before_relaxing_A": {"symbols": ["O", "O", "O", "O", "O", "O", "O", "O", "O", "O", "O", "O", "Zr", "Zr", "Zr", "Zr", "Sr", "Sr", "Sr", "Sr"], "cell": [[5.839, 0.0, 0.0], [0.0, 5.839, 0.0], [0.0, 0.0, 8.197173]], "positions": [[1.313775, 1.605725, -0.204915], [4.233275, 1.313775, 0.204915], [1.605725, 4.525225, -0.204915], [4.525225, 4.233275, 0.204915], [0.291971, 0.0, 2.049293], [2.627529, 2.9195, 2.049293], [1.313775, 1.605725, 4.303501], [4.233275, 1.313775, 3.893672], [1.605725, 4.525225, 4.303501], [4.525225, 4.233275, 3.893672], [-0.291971, 0.0, 6.14788], [3.211471, 2.9195, 6.14788], [0.0, 0.0, 0.0], [2.9195, 2.9195, 0.0], [0.0, 0.0, 4.098586], [2.9195, 2.9195, 4.098586], [2.9195, 0.0, 2.049293], [0.0, 2.9195, 2.049293], [2.9195, 0.0, 6.14788], [0.0, 2.9195, 6.14788]]}, "structure_after_relaxing_A": {"symbols": ["O", "O", "O", "O", "O", "O", "O", "O", "O", "O", "O", "O", "Zr", "Zr", "Zr", "Zr", "Sr", "Sr", "Sr", "Sr"], "cell": [[5.839, 0.0, 0.0], [0.0, 5.839, 0.0], [0.0, 0.0, 8.186658]], "positions": [[1.268059, 1.65278, 7.861401], [4.187559, 1.26672, 0.325257], [1.651441, 4.57228, 7.861401], [4.570941, 4.18622, 0.325257], [0.442168, 0.105908, 2.046664], [2.477332, 3.025408, 2.046664], [1.268059, 1.65278, 4.418586], [4.187559, 1.26672, 3.768072], [1.651441, 4.57228, 4.418586], [4.570941, 4.18622, 3.768072], [5.396832, -0.105908, 6.139993], [3.361668, 2.813592, 6.139993], [0.0, 0.0, 0.0], [2.9195, 2.9195, 0.0], [0.0, -0.0, 4.093329], [2.9195, 2.9195, 4.093329], [2.956305, -0.166973, 2.046664], [-0.036805, 2.752527, 2.046664], [2.882695, 0.166973, 6.139993], [0.036805, 3.086473, 6.139993]]}}], "superlattice": {"thicknesses_A": {"LaInO₃": 22.7, "SrZrO₃": 26.6}, "atoms_held": [1, 3, 6, 8, 11, 14, 17, 20, 23, 26, 29, 31, 34, 36, 39, 42, 45, 48, 51, 53, 56, 59, 63, 66, 70, 73, 76, 79, 82, 85, 89, 92, 95, 98, 102, 105, 108, 111, 115, 118], "structure_before_relaxing_A": {"symbols": ["O", "O", "O", "O", "O", "O", "O", "O", "O", "O", "O", "O", "O", "O", "O", "O", "O", "O", "O", "O", "O", "O", "O", "O", "O", "O", "O", "O", "O", "O", "O", "O", "O", "In", "In", "In", "In", "In", "In", "In", "In", "In", "In", "In", "La", "La", "La", "La", "La", "La", "La", "La", "La", "La", "La", "O", "O", "O", "O", "O", "O", "O", "O", "O", "O", "O", "O", "O", "O", "O", "O", "O", "O", "O", "O", "O", "O", "O", "O", "O", "O", "O", "O", "O", "O", "O", "O", "O", "O", "O", "O", "O", "O", "O", "Zr", "Zr", "Zr", "Zr", "Zr", "Zr", "Zr", "Zr", "Zr", "Zr", "Zr", "Zr", "Zr", "Sr", "Sr", "Sr", "Sr", "Sr", "Sr", "Sr", "Sr", "Sr", "Sr", "Sr", "Sr", "Sr"], "cell": [[5.839, 0.0, 0.0], [0.0, 5.839, 0.0], [0.0, 0.0, 49.30639]], "positions": [[1.163292, 1.755191, 48.812892], [1.163292, 1.755191, 7.760958], [1.163292, 1.755191, 16.015413], [4.082792, 1.164309, 8.747952], [4.082792, 1.164309, 17.002407], [1.756208, 4.674691, 48.812892], [1.756208, 4.674691, 7.760958], [1.756208, 4.674691, 16.015413], [4.675708, 4.083809, 8.747952], [4.675708, 4.083809, 17.002407], [0.657483, 0.253598, 2.063614], [0.657483, 0.253598, 10.318069], [0.657483, 0.253598, 18.572524], [2.262017, 3.173098, 2.063614], [2.262017, 3.173098, 10.318069], [2.262017, 3.173098, 18.572524], [1.163292, 1.755191, 4.620725], [1.163292, 1.755191, 12.87518], [1.163292, 1.755191, 21.129635], [4.082792, 1.164309, 3.63373], [4.082792, 1.164309, 11.888185], [4.082792, 1.164309, 20.14264], [1.756208, 4.674691, 4.620725], [1.756208, 4.674691, 12.87518], [1.756208, 4.674691, 21.129635], [4.675708, 4.083809, 3.63373], [4.675708, 4.083809, 11.888185], [4.675708, 4.083809, 20.14264], [5.181517, 5.585402, 6.190842], [5.181517, 5.585402, 14.445297], [3.576983, 2.665902, 6.190842], [3.576983, 2.665902, 14.445297], [3.576983, 2.665902, 22.699752], [0.0, 0.0, -0.0], [0.0, 0.0, 8.254455], [0.0, 0.0, 16.50891], [2.9195, 2.9195, 8.254455], [2.9195, 2.9195, 16.50891], [0.0, 0.0, 4.127228], [0.0, 0.0, 12.381683], [0.0, 0.0, 20.636138], [2.9195, 2.9195, 4.127228], [2.9195, 2.9195, 12.381683], [2.9195, 2.9195, 20.636138], [2.993059, 5.564111, 2.063614], [2.993059, 5.564111, 10.318069], [2.993059, 5.564111, 18.572524], [5.765441, 2.644611, 2.063614], [5.765441, 2.644611, 10.318069], [5.765441, 2.644611, 18.572524], [2.845941, 0.274889, 6.190842], [2.845941, 0.274889, 14.445297], [0.073559, 3.194389, 6.190842], [0.073559, 3.194389, 14.445297], [0.073559, 3.194389, 22.699752], [1.268059, 1.65278, 24.421159], [1.268059, 1.65278, 32.607817], [1.268059, 1.65278, 40.794475], [4.187559, 1.26672, 25.071673], [4.187559, 1.26672, 33.258331], [4.187559, 1.26672, 41.444989], [4.187559, 1.26672, 0.325257], [1.651441, 4.57228, 24.421159], [1.651441, 4.57228, 32.607817], [1.651441, 4.57228, 40.794475], [4.570941, 4.18622, 25.071673], [4.570941, 4.18622, 33.258331], [4.570941, 4.18622, 41.444989], [4.570941, 4.18622, 0.325257], [0.442168, 0.105908, 26.79308], [0.442168, 0.105908, 34.979738], [0.442168, 0.105908, 43.166396], [2.477332, 3.025408, 26.79308], [2.477332, 3.025408, 34.979738], [2.477332, 3.025408, 43.166396], [1.268059, 1.65278, 29.165002], [1.268059, 1.65278, 37.35166], [1.268059, 1.65278, 45.538318], [4.187559, 1.26672, 28.514488], [4.187559, 1.26672, 36.701146], [4.187559, 1.26672, 44.887804], [1.651441, 4.57228, 29.165002], [1.651441, 4.57228, 37.35166], [1.651441, 4.57228, 45.538318], [4.570941, 4.18622, 28.514488], [4.570941, 4.18622, 36.701146], [4.570941, 4.18622, 44.887804], [5.396832, 5.733092, 22.699751], [5.396832, 5.733092, 30.886409], [5.396832, 5.733092, 39.073067], [5.396832, 5.733092, 47.259725], [3.361668, 2.813592, 30.886409], [3.361668, 2.813592, 39.073067], [3.361668, 2.813592, 47.259725], [0.0, 0.0, 24.746416], [0.0, 0.0, 32.933074], [0.0, 0.0, 41.119732], [2.9195, 2.9195, 24.746416], [2.9195, 2.9195, 32.933074], [2.9195, 2.9195, 41.119732], [2.9195, 2.9195, 0.0], [0.0, 0.0, 28.839745], [0.0, 0.0, 37.026403], [0.0, 0.0, 45.213061], [2.9195, 2.9195, 28.839745], [2.9195, 2.9195, 37.026403], [2.9195, 2.9195, 45.213061], [2.956305, 5.672027, 26.79308], [2.956305, 5.672027, 34.979738], [2.956305, 5.672027, 43.166396], [5.802195, 2.752527, 26.79308], [5.802195, 2.752527, 34.979738], [5.802195, 2.752527, 43.166396], [2.882695, 0.166973, 22.699751], [2.882695, 0.166973, 30.886409], [2.882695, 0.166973, 39.073067], [2.882695, 0.166973, 47.259725], [0.036805, 3.086473, 30.886409], [0.036805, 3.086473, 39.073067], [0.036805, 3.086473, 47.259725]]}, "structure_after_relaxing_A": {"symbols": ["O", "O", "O", "O", "O", "O", "O", "O", "O", "O", "O", "O", "O", "O", "O", "O", "O", "O", "O", "O", "O", "O", "O", "O", "O", "O", "O", "O", "O", "O", "O", "O", "O", "In", "In", "In", "In", "In", "In", "In", "In", "In", "In", "In", "La", "La", "La", "La", "La", "La", "La", "La", "La", "La", "La", "O", "O", "O", "O", "O", "O", "O", "O", "O", "O", "O", "O", "O", "O", "O", "O", "O", "O", "O", "O", "O", "O", "O", "O", "O", "O", "O", "O", "O", "O", "O", "O", "O", "O", "O", "O", "O", "O", "O", "Zr", "Zr", "Zr", "Zr", "Zr", "Zr", "Zr", "Zr", "Zr", "Zr", "Zr", "Zr", "Zr", "Sr", "Sr", "Sr", "Sr", "Sr", "Sr", "Sr", "Sr", "Sr", "Sr", "Sr", "Sr", "Sr"], "cell": [[5.839, 0.0, 0.0], [0.0, 5.839, 0.0], [0.0, 0.0, 49.30639]], "positions": [[1.196755, 1.793467, 49.015845], [1.163292, 1.755191, 7.760958], [1.162086, 1.752227, 16.006739], [4.082792, 1.164309, 8.747952], [4.075631, 1.157301, 17.007074], [1.805377, 4.660568, 49.003771], [1.756208, 4.674691, 7.760958], [1.754557, 4.673235, 16.010603], [4.675708, 4.083809, 8.747952], [4.674191, 4.083798, 17.017822], [0.632739, 0.233403, 2.081435], [0.657483, 0.253598, 10.318069], [0.65048, 0.251495, 18.565909], [2.315417, 3.134206, 2.046792], [2.262017, 3.173098, 10.318069], [2.263664, 3.165636, 18.559565], [1.163744, 1.764319, 4.611051], [1.163292, 1.755191, 12.87518], [1.109578, 1.773541, 21.074166], [4.08359, 1.172926, 3.631663], [4.082792, 1.164309, 11.888185], [4.06992, 1.156382, 20.163748], [1.763726, 4.682294, 4.608562], [1.756208, 4.674691, 12.87518], [1.662878, 4.587364, 21.108218], [4.675758, 4.086412, 3.624711], [4.675708, 4.083809, 11.888185], [4.65348, 4.072242, 20.19631], [5.180878, 5.585211, 6.190387], [5.181517, 5.585402, 14.445297], [3.58036, 2.666084, 6.192932], [3.576983, 2.665902, 14.445297], [3.503399, 2.783804, 22.745105], [0.018902, -0.008288, -0.00306], [0.0, 0.0, 8.254455], [-0.003434, 0.000432, 16.508623], [2.9195, 2.9195, 8.254455], [2.919537, 2.91657, 16.508111], [-0.006882, 0.002068, 4.131321], [0.0, 0.0, 12.381683], [-0.001952, -0.004359, 20.631359], [2.928723, 2.927285, 4.131971], [2.9195, 2.9195, 12.381683], [2.892694, 2.898747, 20.635291], [2.978923, 5.592285, 2.058461], [2.993059, 5.564111, 10.318069], [2.984122, 5.557927, 18.577759], [5.776754, 2.645454, 2.051105], [5.765441, 2.644611, 10.318069], [5.766408, 2.646907, 18.593204], [2.844342, 0.276954, 6.191043], [2.845941, 0.274889, 14.445297], [0.075986, 3.194071, 6.190231], [0.073559, 3.194389, 14.445297], [0.066305, 3.189892, 22.616939], [1.216033, 1.710594, 24.350083], [1.268059, 1.65278, 32.607817], [1.267791, 1.651334, 40.79167], [4.168175, 1.270495, 25.124754], [4.187559, 1.26672, 33.258331], [4.185335, 1.265704, 41.44286], [4.111171, 1.261419, 0.495746], [1.619469, 4.561451, 24.378474], [1.651441, 4.57228, 32.607817], [1.650682, 4.570574, 40.7944], [4.566265, 4.192023, 25.109625], [4.570941, 4.18622, 33.258331], [4.568873, 4.184529, 41.444228], [4.591258, 4.11317, 0.485002], [0.461314, 0.124061, 26.788631], [0.442168, 0.105908, 34.979738], [0.439785, 0.106704, 43.167105], [2.466627, 3.029271, 26.790464], [2.477332, 3.025408, 34.979738], [2.473863, 3.019195, 43.166669], [1.271584, 1.656792, 29.169433], [1.268059, 1.65278, 37.35166], [1.264772, 1.659029, 45.544265], [4.193618, 1.276406, 28.516869], [4.187559, 1.26672, 36.701146], [4.182437, 1.26946, 44.879449], [1.65228, 4.577036, 29.162176], [1.651441, 4.57228, 37.35166], [1.655349, 4.572268, 45.533671], [4.566981, 4.198212, 28.511281], [4.570941, 4.18622, 36.701146], [4.564536, 4.183985, 44.878777], [5.321027, 5.64558, 22.75079], [5.399586, 5.735304, 30.883896], [5.396832, 5.733092, 39.073067], [5.367145, 5.699334, 47.236671], [3.362085, 2.818617, 30.884924], [3.361668, 2.813592, 39.073067], [3.379343, 2.789765, 47.272963], [-0.028039, 0.031841, 24.741778], [0.0, 0.0, 32.933074], [-0.000499, -0.001512, 41.125553], [2.936473, 2.936141, 24.742366], [2.9195, 2.9195, 32.933074], [2.918389, 2.917594, 41.118281], [2.879772, 2.922186, -0.021047], [0.003738, 0.00594, 28.837968], [0.0, 0.0, 37.026403], [-0.008896, 0.004592, 45.229198], [2.918651, 2.921442, 28.839192], [2.9195, 2.9195, 37.026403], [2.91781, 2.921141, 45.204188], [2.957144, 5.669624, 26.819611], [2.956305, 5.672027, 34.979738], [2.951954, 5.670959, 43.164585], [5.801341, 2.763852, 26.805032], [5.802195, 2.752527, 34.979738], [5.79921, 2.749803, 43.166268], [2.853325, 0.217563, 22.638529], [2.884682, 0.167634, 30.890964], [2.882695, 0.166973, 39.073067], [2.882833, 0.178874, 47.233457], [0.036859, 3.089088, 30.890494], [0.036805, 3.086473, 39.073067], [0.032225, 3.121586, 47.245126]]}}, "run_times": ["r²SCAN relaxation of a strained layer in the DFT code, 4 runs (20 atoms): 24 to 165 s each on 16 vCPUs (AMD EPYC, Intel Xeon).", "r²SCAN bands and permittivity of a strained layer in the DFT code, 2 runs (20 atoms): 61 to 70 s each on 16 vCPUs (AMD EPYC).", "r²SCAN, HSE06, dielectric-dependent hybrid and spin–orbit levels of a strained layer in the DFT code, 2 runs (20 atoms): 135 to 256 s each on 16 vCPUs (AMD EPYC).", "r²SCAN relaxation of the superlattice (120 atoms): 356 s on 16 vCPUs (Intel Xeon)."]}